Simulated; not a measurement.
{"material": "amorphous SiO₂/largely crystalline HfO₂ with an oxide layer of 75% Sn and 25% W", "family": "dipole layers between amorphous silica and largely crystalline hafnia", "design": {"dopant": "Sn", "codopant": "W", "share": 25}, "added_cations_1e14_per_cm2": {"Sn": 5.44, "W": 1.81}, "method": "Learned potentials made this structure. NEP89 quenched the two films, and PET-MAD relaxed them, and then, with every mass set to 25 u, melted the middle of the stack at 5000 K, held it at 3200 K for 4.5 ps, cooled it to 1400 K in 9 ps and then to 100 K, and relaxed it. r²SCAN at 500 eV (PAW, Γ point, dipole correction) then relaxed it for up to 12 steps, towards 0.12 eV/Å. Atoms tagged 0 stayed where the potentials put them, and those tagged 2 moved as one body. The undoped stacks' and crystalline oxides' values were calculated beforehand in the DFT code, with the same PAW files. A threshold shift is the vacuum step of a blank, which is the same stack with a layer of HfO₂, less this stack's.", "check_against_measurements": "This method missed its check: for six elements, differences between mean shifts were 0.32 V off, where 0.25 was allowed and predicting no change gives 0.44. That supports a large change's direction, and not its size. The other quantities are unchecked. No measured shift was compared for Sn. No measured shift was compared for W.", "limits": "There is no silicon channel, gate metal or fixed charge, and the layer was put at the interface by hand. The potentials have no explicit long-range electrostatics. PET-MAD's energies favour large dipoles more than r²SCAN's do, so it probably exaggerates differences between layers. The slab's free faces can set its gap. The melt's height is fixed by an assumed volume for each oxide, which the added thickness mostly repeats.", "note": "This is one small glass. Its step scatters from glass to glass by 0.6 to 1.2 V, depending on the layer, so only the mean of many is a prediction. A state's shares are as the DFT code divides it among the atoms, and another division would give other shares.", "zero_of_the_shifts": "The blank only adds HfO₂ to HfO₂, which should shift nothing, yet its vacuum step lies 0.26 ± 0.05 V from that of the stack with no layer, for an unknown cause. So the zero of these shifts is unsure by about that much, and those from the blank were mostly more negative than the measured ones. This layer's mean shift is negative from the blank and positive from the stack with no layer, so the calculation doesn't show which way it moves a threshold.", "threshold_shift_of_all_cells_V": {"mean": -0.111, "standard_error": 0.076, "cells": 116, "mean_from_the_stack_with_no_layer": 0.153}, "r2SCAN": {"vacuum_step_hafnia_less_silica_eV": -0.567, "slab_gap_eV": 2.608, "highest_filled_state_shares": {"O": 0.95, "Si": 0.0, "Hf": 0.04, "Sn": 0.0, "W": 0.0}, "lowest_empty_state_shares": {"O": 0.59, "Si": 0.06, "Hf": 0.01, "Sn": 0.34, "W": 0.0}, "threshold_shift_V": -0.44, "largest_force_left_eV_per_angstrom": 0.11, "dopants": {"Sn": {"effective_coordination_number": 4.66, "oxygen_bond_angstrom": 2.008, "share_of_its_oxygens_on_Si": 0.5, "share_of_its_oxygens_on_Hf": 0.46}, "W": {"effective_coordination_number": 3.9, "oxygen_bond_angstrom": 1.79, "share_of_its_oxygens_on_Si": 0.12, "share_of_its_oxygens_on_Hf": 0.38}}, "Si_O_Si_bridges": 38, "oxygens_on_one_Si": 20, "O_O_bonds": 0}, "structure_from_the_learned_potentials": {"cell_angstrom": [10.5, 10.5, 30.0], "elements": "O Si O Si O O O O O O Si O Si O O O O Si O Si O O O Si O O Si O O O O Si Si Si O O Si O Si O O O O O O O Si Si Si O Si O Si Si O Si O O O O Si O Si Si O O O O O O Si O O Hf O O Hf Hf Hf Hf O Hf O O Hf O Hf Hf Hf Hf O Hf O O O Hf O O Hf Hf O O O O O O O O O O O Hf Hf O O O O O Hf O Hf Hf O Hf Hf O O O Hf O O O O O O O Hf O O O O O O O O O O O Sn O O O O Sn W O Sn O O O Sn O O O O O O W Sn Sn", "tags": "01110011101001001010010001100110000011100011000111010000011110111111101121121222211212222111122112211222212212121121222121121112222112111112121111111111111111111111111111", "positions_angstrom": [[3.092, 1.121, 7.724], [10.4, 6.812, 12.219], [4.888, 6.225, 10.295], [6.25, 8.243, 13.542], [2.183, 6.984, 5.932], [3.866, 6.94, 7.973], [1.788, 2.498, 9.318], [0.3, 6.728, 10.676], [3.986, 2.113, 11.218], [9.058, 6.115, 8.642], [3.279, 0.624, 11.305], [5.565, 9.463, 7.565], [1.804, 0.98, 8.689], [0.305, 4.498, 9.339], [3.583, 2.873, 5.91], [0.832, 9.074, 6.571], [6.632, 3.813, 10.13], [8.568, 6.41, 7.131], [2.261, 0.18, 10.059], [7.041, 9.083, 8.127], [3.903, 4.361, 8.207], [7.062, 9.394, 12.6], [1.005, 6.893, 8.244], [4.42, 4.039, 6.692], [9.868, 6.897, 6.242], [5.025, 4.761, 12.53], [8.7, 1.969, 12.148], [9.535, 0.22, 5.563], [8.294, 2.97, 8.192], [2.482, 0.536, 12.729], [4.528, 10.078, 11.284], [8.001, 0.454, 6.096], [0.483, 0.132, 6.298], [3.167, 1.306, 6.118], [6.786, 10.088, 5.358], [8.024, 4.979, 6.509], [2.404, 7.401, 13.587], [10.371, 5.365, 12.929], [0.401, 3.835, 12.955], [7.524, 7.674, 7.373], [7.779, 2.079, 5.917], [0.487, 0.898, 7.744], [7.071, 8.886, 9.715], [5.127, 3.798, 18.442], [7.997, 10.326, 7.625], [5.934, 3.531, 6.899], [3.774, 6.914, 6.329], [7.661, 2.647, 9.631], [1.604, 3.885, 10.074], [2.341, 6.542, 14.928], [7.532, 3.424, 6.841], [3.033, 6.499, 12.384], [3.947, 5.738, 9.08], [5.308, 9.598, 5.968], [4.627, 8.132, 5.617], [0.841, 7.464, 6.72], [4.285, 0.281, 5.551], [5.792, 9.178, 14.755], [6.736, 1.289, 9.752], [9.039, 7.668, 12.221], [2.701, 10.306, 14.193], [4.343, 5.45, 5.864], [0.042, 6.069, 9.242], [4.553, 6.188, 11.906], [8.913, 2.534, 10.648], [5.354, 7.453, 12.5], [9.954, 3.374, 16.102], [2.684, 5.127, 10.027], [3.179, 8.793, 13.783], [1.712, 0.873, 5.486], [10.022, 7.229, 17.454], [7.046, 1.919, 12.434], [3.773, 3.136, 22.636], [4.99, 9.966, 16.419], [10.366, 1.347, 20.73], [8.974, 8.382, 24.59], [3.831, 6.586, 20.491], [10.271, 3.131, 24.218], [2.359, 8.383, 23.117], [5.023, 3.131, 24.22], [6.494, 10.131, 22.828], [9.144, 3.1, 20.519], [1.354, 3.493, 14.243], [9.023, 6.63, 22.632], [6.942, 8.327, 19.073], [8.973, 1.384, 24.59], [10.27, 6.63, 24.218], [10.272, 10.13, 24.219], [7.608, 1.381, 23.114], [1.249, 4.822, 19.295], [5.094, 4.795, 20.86], [3.916, 3.18, 20.522], [2.569, 1.433, 20.982], [9.023, 10.13, 22.633], [3.725, 8.384, 24.594], [7.914, 8.04, 15.932], [10.396, 8.339, 20.588], [3.724, 4.888, 24.594], [2.358, 4.884, 23.118], [6.575, 4.961, 19.507], [2.567, 3.215, 19.064], [0.915, 4.881, 24.64], [3.724, 1.384, 24.593], [8.974, 4.883, 24.591], [1.246, 6.633, 22.829], [7.866, 8.333, 20.956], [9.024, 3.132, 22.632], [6.167, 8.38, 24.638], [5.423, 9.538, 19.647], [6.496, 3.131, 22.829], [1.54, 4.854, 17.043], [5.022, 10.13, 24.219], [9.406, 10.045, 20.437], [5.468, 6.831, 19.409], [6.166, 1.381, 24.641], [2.72, 6.334, 18.799], [1.245, 3.132, 22.831], [1.245, 10.133, 22.83], [7.609, 4.881, 23.115], [7.839, 1.42, 20.998], [2.358, 1.383, 23.119], [9.327, 6.67, 20.548], [5.046, 1.549, 20.32], [7.608, 8.382, 23.115], [3.785, 10.218, 20.412], [7.924, 10.234, 19.055], [7.591, 3.134, 19.097], [3.773, 10.132, 22.635], [5.022, 6.63, 24.218], [6.494, 6.631, 22.828], [3.774, 6.634, 22.634], [7.879, 6.415, 19.066], [2.782, 0.132, 18.692], [0.916, 8.382, 24.642], [10.375, 4.901, 20.811], [2.996, 8.394, 20.919], [1.27, 1.566, 19.27], [7.858, 4.818, 21.048], [2.549, 4.947, 20.969], [0.916, 1.381, 24.642], [6.185, 3.731, 15.694], [6.166, 4.88, 24.64], [3.395, 3.23, 15.949], [1.338, 10.193, 15.095], [5.799, 0.943, 17.434], [3.811, 0.477, 15.144], [9.249, 0.442, 12.092], [9.586, 2.88, 13.123], [5.594, 3.133, 11.652], [1.422, 1.738, 16.992], [3.361, 8.785, 16.875], [4.497, 5.844, 16.541], [1.283, 3.558, 11.641], [6.417, 10.254, 10.925], [1.146, 3.318, 16.095], [8.898, 9.528, 15.073], [1.55, 9.956, 17.105], [10.408, 6.276, 18.698], [8.909, 8.349, 17.837], [6.342, 8.482, 17.13], [2.728, 6.829, 16.836], [0.015, 3.186, 18.962], [0.22, 10.435, 18.576], [0.893, 7.802, 13.057], [7.296, 7.232, 14.217], [0.958, 7.952, 17.071], [9.324, 6.612, 16.139], [4.792, 4.054, 16.628], [6.677, 1.272, 19.202], [9.075, 9.347, 13.178]]}, "structure_after_r2SCAN": {"cell_angstrom": [10.5, 10.5, 30.0], "elements": "O Si O Si O O O O O O Si O Si O O O O Si O Si O O O Si O O Si O O O O Si Si Si O O Si O Si O O O O O O O Si Si Si O Si O Si Si O Si O O O O Si O Si Si O O O O O O Si O O Hf O O Hf Hf Hf Hf O Hf O O Hf O Hf Hf Hf Hf O Hf O O O Hf O O Hf Hf O O O O O O O O O O O Hf Hf O O O O O Hf O Hf Hf O Hf Hf O O O Hf O O O O O O O Hf O O O O O O O O O O O Sn O O O O Sn W O Sn O O O Sn O O O O O O W Sn Sn", "tags": "01110011101001001010010001100110000011100011000111010000011110111111101121121222211212222111122112211222212212121121222121121112222112111112121111111111111111111111111111", "positions_angstrom": [[3.092, 1.121, 7.724], [10.424, 6.965, 12.17], [4.885, 6.26, 10.288], [6.341, 8.269, 13.52], [2.183, 6.984, 5.932], [3.866, 6.94, 7.973], [1.788, 2.473, 9.384], [0.334, 6.684, 10.658], [3.97, 2.06, 11.18], [9.058, 6.115, 8.642], [3.247, 0.579, 11.282], [5.565, 9.463, 7.565], [1.804, 0.98, 8.689], [0.342, 4.488, 9.252], [3.583, 2.873, 5.91], [0.832, 9.074, 6.571], [6.551, 3.78, 10.077], [8.568, 6.41, 7.131], [2.234, 0.138, 10.032], [7.041, 9.083, 8.127], [3.903, 4.361, 8.207], [7.023, 9.512, 12.601], [1.005, 6.893, 8.244], [4.42, 4.039, 6.692], [9.868, 6.897, 6.242], [4.991, 4.757, 12.507], [8.64, 2.082, 12.202], [9.535, 0.22, 5.563], [8.294, 2.97, 8.192], [2.469, 0.506, 12.71], [4.481, 10.01, 11.231], [8.001, 0.454, 6.096], [0.483, 0.132, 6.298], [3.167, 1.306, 6.118], [6.786, 10.088, 5.358], [8.024, 4.979, 6.509], [2.425, 7.459, 13.594], [10.297, 5.553, 12.943], [0.295, 4.012, 12.966], [7.524, 7.674, 7.373], [7.779, 2.079, 5.917], [0.487, 0.898, 7.744], [7.053, 8.878, 9.71], [5.1, 3.97, 18.384], [7.997, 10.326, 7.625], [5.934, 3.531, 6.899], [3.774, 6.914, 6.329], [7.634, 2.645, 9.625], [1.586, 3.891, 10.089], [2.266, 6.628, 14.944], [7.532, 3.424, 6.841], [3.082, 6.558, 12.408], [3.947, 5.738, 9.08], [5.308, 9.598, 5.968], [4.627, 8.132, 5.617], [0.841, 7.464, 6.72], [4.285, 0.281, 5.551], [5.877, 9.066, 14.833], [6.747, 1.259, 9.72], [9.176, 7.975, 12.014], [2.754, 10.342, 14.193], [4.343, 5.45, 5.864], [0.046, 6.054, 9.226], [4.576, 6.208, 11.906], [8.859, 2.564, 10.667], [5.463, 7.4, 12.531], [9.859, 3.51, 16.129], [2.71, 5.102, 10.05], [3.243, 8.822, 13.82], [1.712, 0.873, 5.486], [9.979, 7.366, 17.472], [6.988, 2.009, 12.457], [3.736, 3.289, 22.666], [4.998, 10.039, 16.437], [10.321, 1.499, 20.743], [8.937, 8.535, 24.62], [3.778, 6.734, 20.517], [10.234, 3.284, 24.248], [2.322, 8.537, 23.147], [4.986, 3.285, 24.25], [6.457, 10.285, 22.858], [9.089, 3.246, 20.547], [1.244, 3.663, 14.257], [8.986, 6.784, 22.662], [6.907, 8.483, 19.124], [8.936, 1.537, 24.62], [10.234, 6.784, 24.248], [10.235, 10.284, 24.249], [7.571, 1.534, 23.144], [1.195, 4.965, 19.315], [5.038, 4.934, 20.848], [3.846, 3.332, 20.558], [2.52, 1.577, 20.996], [8.986, 10.283, 22.663], [3.688, 8.537, 24.623], [7.876, 8.187, 15.958], [10.356, 8.482, 20.634], [3.687, 5.041, 24.624], [2.321, 5.038, 23.148], [6.524, 5.113, 19.517], [2.516, 3.36, 19.078], [0.878, 5.035, 24.67], [3.687, 1.538, 24.623], [8.937, 5.036, 24.621], [1.209, 6.786, 22.859], [7.84, 8.491, 20.987], [8.987, 3.285, 22.662], [6.13, 8.534, 24.668], [5.423, 9.748, 19.703], [6.459, 3.284, 22.859], [1.444, 4.995, 17.064], [4.985, 10.284, 24.249], [9.368, 10.19, 20.491], [5.428, 7.017, 19.484], [6.13, 1.534, 24.671], [2.69, 6.459, 18.803], [1.208, 3.285, 22.861], [1.208, 10.287, 22.86], [7.572, 5.034, 23.145], [7.791, 1.556, 21.028], [2.321, 1.536, 23.148], [9.285, 6.815, 20.584], [4.994, 1.729, 20.324], [7.571, 8.535, 23.145], [3.746, 10.379, 20.443], [7.914, 10.383, 19.08], [7.525, 3.261, 19.142], [3.736, 10.286, 22.664], [4.985, 6.784, 24.248], [6.457, 6.784, 22.858], [3.737, 6.788, 22.664], [7.834, 6.569, 19.09], [2.771, 0.29, 18.694], [0.879, 8.535, 24.672], [10.327, 5.043, 20.834], [2.972, 8.552, 20.93], [1.216, 1.712, 19.279], [7.803, 4.975, 21.064], [2.495, 5.097, 20.99], [0.879, 1.534, 24.672], [6.082, 3.846, 15.617], [6.13, 5.034, 24.67], [3.298, 3.358, 15.969], [1.42, 10.283, 15.136], [5.773, 1.022, 17.452], [3.938, 0.526, 15.041], [9.259, 0.594, 12.272], [9.455, 3.104, 13.125], [5.534, 3.137, 11.628], [1.331, 1.869, 16.994], [3.344, 8.902, 16.905], [4.448, 5.994, 16.485], [1.17, 3.674, 11.651], [6.36, 10.25, 10.885], [1.05, 3.46, 16.111], [8.901, 9.697, 15.144], [1.537, 10.08, 17.144], [10.368, 6.443, 18.734], [8.872, 8.499, 17.832], [6.311, 8.595, 17.191], [2.674, 6.949, 16.843], [-0.044, 3.331, 18.982], [0.208, 10.546, 18.609], [0.963, 7.899, 13.002], [7.598, 7.431, 14.077], [0.92, 8.084, 17.073], [9.273, 6.729, 16.174], [4.721, 4.194, 16.588], [6.628, 1.386, 19.234], [9.038, 9.443, 13.254]]}, "run_times": ["melt and quench of 2 cells with the learned potential PET-MAD, 64 runs (170 atoms): 2,104 to 5,144 s each on 4 vCPUs (AMD EPYC, Intel Xeon).", "r²SCAN relaxation, 128 runs (170 atoms): 124 to 938 s each on 16 vCPUs (AMD EPYC, Intel Xeon).", "HSE06 single point, 3 runs (170 atoms): 432 to 1,078 s each on 16 vCPUs (AMD EPYC, Intel Xeon)."]}